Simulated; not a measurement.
{"formula": "InAlAs2", "space_group": "P-4m2", "property": "point defect", "of": {"defect": "As on Al's site"}, "method": {"name": "r²SCAN+rVV10 supercell at one k-point, searched from several starting structures in PBEsol, corrected for its size, and set against HSE06's band edges", "program": "VASP 6.6.1, with our DFT code for the band edges and the permittivity, and pydefect 0.10.1 for the correction", "known_error": "This sort of defect wasn't checked systematically, but donors' levels deeper than 0.1 eV were 0.4 eV from measured ones on average, and anion vacancies' 0.6 eV; formation energies were 0.5 eV off for Schottky and Frenkel pairs, nearly all in halides, and a like calculation of neutral oxygen vacancies was 0.8 eV off."}, "notes": ["Charges from +2 to −2 were calculated, in a supercell of 48 atoms whose images lie 11.0 Å apart. There, at one mean-value k-point, away from Γ, VASP relaxed 20 defect structures with PBEsol, and then, with r²SCAN+rVV10, the best at each charge that the defect held. A relaxation stops, often at its first step in the second functional, once it is predicted to gain under 4 meV more in the first or 8 meV in the second, and that gain is counted. One that runs out of steps may have up to 50 meV left. The size correction (after Kumagai and Oba) uses a static permittivity of 12.1 to 12.3 by axis.", "Only the nearest neighbours are listed, so longer bonds may be left out.", "The remaining notes are on the crystal's structure and ground state.", "The gap in r²SCAN+rVV10 is typically 20 to 30% too narrow, by our tests."], "caution": "Some of these results are doubtful; see the notes after them.", "values": {"host_band_gap_eV": 1.53, "stable_charges": [2, 1, 0], "transition_levels": [{"charges": "+2/+1", "above_valence_band_eV": 0.24, "below_conduction_band_eV": 1.28}, {"charges": "+1/0", "above_valence_band_eV": 0.68, "below_conduction_band_eV": 0.85}], "formation_energy_with_fermi_level_at_valence_band_top_eV": {"+2": 0.43, "+1": 0.68, "0": 1.35, "-1": 3.13, "-2": 4.95}, "formation_energy_with_fermi_level_in_mid_gap_eV": 1.35, "growth_for_these_energies": {"favours_the_defect": "most", "chemical_potentials_from_elements_at_0_K_eV": {"As": 0.0, "Al": -1.22}, "in_equilibrium_with": ["the phases into which the crystal would decompose, in its place", "elemental As", "solid AlAs from the Materials Project"]}, "opposite_growth": {"chemical_potentials_from_elements_at_0_K_eV": {"As": -0.72, "Al": -0.49}, "in_equilibrium_with": ["the phases into which the crystal would decompose, in its place", "elemental In", "solid AlAs from the Materials Project", "solid InAs from the Materials Project"], "adds_to_formation_energy_eV": 1.44}, "unpaired_electrons": {"+2": 0, "+1": 1, "0": 0}, "capture_of_a_carrier": {"charge_before": 1, "captures": "electron", "zero_phonon_line_eV": 0.85, "relaxation_energy_eV": 0.17, "mean_phonon_energy_meV": 27, "huang_rhys_factor": 6.3, "classical_barrier_to_nonradiative_capture_eV": 0.69, "emission_peak_if_radiative_eV": 0.68, "emission_width_at_300_K_eV": 0.23}}, "structure": {"cell": {"a": 4.144, "c": 5.875}, "sites": [["In", "1a", 0, 0, 0], ["Al", "1c", 0.5, 0.5, 0.5], ["As", "2g", 0, 0.5, 0.2714]], "relaxed_in": "r²SCAN+rVV10", "starting_structure": "a calculated one, made by putting other elements into a structure from the Materials Project or the Crystallography Open Database and relaxing it with the learned potential PET-OMat"}, "ground_state": {"method": "r²SCAN+rVV10", "program": "our DFT code", "energy_above_hull_meV_per_atom": 12, "magnetic_order": "none"}, "notes_on_the_results": {"notes": ["Aligned by the mean electrostatic potential, HSE06's valence-band top lies 0.19 eV below r²SCAN+rVV10's, and its conduction-band bottom 0.11 eV above r²SCAN+rVV10's, whose gap is 1.24 eV with the supercell's settings. Unless it is said below, a deep level stays put while those edges move, so its depth changes by that edge's shift.", "No negative state was found to be stable in the gap (though the crossing (0/−1) lies only 0.24 eV inside the conduction band).", "At a charge of +2, it has 4 As at 2.49 Å, where Al had 4 As at 2.47 Å. At a charge of +1, with one unpaired electron and 80% of the atoms' spin on five As, it has 4 As at 2.55 Å, where Al had 4 As at 2.47 Å. At a charge of 0, it has 4 As at 2.57 to 2.61 Å, where Al had 4 As at 2.47 Å.", "At a charge of −2 it or the atoms near it can rearrange, but the best such structure that was found misses being stable by 0.54 eV where it comes nearest: it has 3 As at 2.49 to 2.61 Å, where Al had 4 As at 2.47 Å (of which 1 As is now 3.12 Å away), and lies 0.9 Å off the site.", "These energies put the crystal 12 meV per atom above its competing phases of other formulas, which is within the functional's error, so it is taken as level with them, which narrows the chemical potentials' range or fixes them.", "At a charge of +1 the defect can capture an electron from the conduction-band bottom, which frees 0.85 eV. The atoms then move, by 2.2 amu^½ Å in mass-weighted distance, and give 0.17 eV to phonons, so the emission peaks at 0.68 eV. Of that relaxation, 0.04 eV is the correction for the cell's size, mostly for the ions' polarisation beyond it. The motion and its forces are only those within the cell. By the forces that set off that motion, the phonons' mean energy is 27 meV, and so the Huang–Rhys factor is 6.3. That makes the band 0.16 eV wide at half its height in the cold, and 0.23 eV at 300 K. The two states' parabolas cross 0.69 eV up, which is the classical barrier to capture without light. Any error in HSE06's gap passes into these energies. Stiff modes rule the phonons' mean energy, so the Huang–Rhys factor is a lower bound. In our tests in GaN, this method's emission peaks were 0.15 to 0.9 eV too low.", "That near the valence-band top, and at so high a charge, (+2/+1) may not lie in the gap at all, given the error of the correction for the cell's size.", "The remaining notes are on the crystal's structure and ground state.", "Another structure of this formula, one from Alexandria in space group I-42d, lies 12 meV per atom below the crystal."]}, "run_times": {"this_property": ["Our DFT code, r²SCAN single point, 2 runs (4 atoms): 4 s (96 k-points) and 5 s (392 k-points) on 4 vCPUs (AMD EPYC).", "Our DFT code, r²SCAN single point with band energies, 3 runs (4 atoms): from 3 s (96 k-points, bands at 14 k-points) to 5 s (96 k-points, bands at 78 k-points) on 4 vCPUs (AMD EPYC), summing to 12 s.", "Our DFT code, HSE06 single point with band energies (4 atoms, 245 k-points, bands at 4 k-points): 38 s on 16 vCPUs (AMD EPYC).", "Our DFT code, r²SCAN DFPT Γ-point phonons, permittivity and Born charges with their ground state (4 atoms, 216 k-points, 1,000-point k-mesh for the density and further k-points of its own for the field's response): 79 s on 4 vCPUs (Intel Xeon 6975P-C).", "pydefect, finite-size charge corrections, 19 runs: 2 to 3 s each on 4 vCPUs (AMD EPYC), summing to 48 s.", "Its runs, timed or not, include those on the perfect crystal, and any on an element, but not those behind its hull of competing phases."]}}